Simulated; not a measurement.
{"material": "amorphous Sn₇₅Zn₂₅ oxide", "family": "amorphous oxide semiconductors", "design": {"base": "Sn", "second": "Zn", "second_percent": 25, "third": null, "third_percent": 0, "fourth": null, "fourth_percent": 0}, "nominal_atomic_percent": {"O": 63.64, "Sn": 27.27, "Zn": 9.09}, "method": "The learned potential PET-MAD-S 1.6 cooled 6 melts of about 99 atoms (starting temperature 3200 to 3800 K) at 69 to 83 K/ps, with its pressure corrected to DFT's, to 45% of their starting temperature, and then to 300 K in a few ps. r²SCAN+rVV10 then relaxed each glass's atoms and volume at 0 K. Springs kept the hot anions from pairing. So fast a quench leaves more disorder than a real glass has, and the composition may really crystallise or unmix. VASP then calculated the cells in r²SCAN+rVV10 at one k-point, without spin. A cell counts as relaxed if no force is over 0.15 eV/Å. A learned potential proposes how the ions follow a strain or a field, and directions in which it slides are pinned. That can leave one cell's modulus a fifth too high. The moduli are Voigt's averages, an upper bound. Neighbours are counted within 1.32 times the cation's usual distance to its three nearest anions, and their means are over the cations. The mean bond length averages each kind of bond's median. The formation energy is from the elements' crystals and molecules, whose runs had their own cutoff and k-meshes, with no correction. The electrons' responses are plain r²SCAN's. ε∞ is from our DFT code, by perturbation theory on a 3×3×3 mesh, with the cells as VASP had relaxed them. The ions' part of κ is VASP's, with Born charges from a finite field at one k-point. The spectrum is VASP's, of independent electrons on a 3×3×3 mesh, with the empty bands raised by HSE06's shift. Tauc's line is fitted where α is 30,000 to 200,000 per cm, and no gap is given where it ends well below the cells' lowest transitions. The index is at 633 nm, from our DFT code's ε∞, with that spectrum's dispersion.", "check_against_measurements": {"summary": "Against measurements on dense films and bulk glasses of oxides and oxynitrides, this method's mean error, and its root-mean-square error in a change, were: density 1% low and 5% (45 cases); Young's modulus 18% low and 21% (29 cases); index 1% high and 3% (34 cases); dielectric constant κ 3% low and 37% (76 cases); Tauc gap 13% low and 23% (31 cases, and 1 with no value). Over amorphous materials of all sorts, they were 1% high and 2% for 50 bond lengths, and 1% high and 13% for 53 coordination numbers. No formation energy or thermal conductivity was compared. Those cases had ε∞ from VASP's finite field at one k-point, so the index and κ with our DFT code's ε∞ haven't been compared with measurements.", "properties": {"density": {"bar": "met", "least_change_taken_as_resolved": "12%"}, "Young's modulus": {"bar": "missed, with an error in a change of 21% (23% among films), against a bar of 11% and 64% for predicting no change", "least_change_taken_as_resolved": "26%"}, "refractive index": {"bar": "missed, with an error in a change of 4.1% among films, against a bar of 3.5% and 19% for predicting no change", "least_change_taken_as_resolved": "7%"}, "dielectric constant κ": {"bar": "missed, with an error in a change of 37% (45% among films), against a bar of 15% and 90% for predicting no change", "least_change_taken_as_resolved": "57%"}, "mean bond length": {"bar": "missed, with an error in a change of 2.7% among films, against a bar of 2% and 22% for predicting no change", "least_change_taken_as_resolved": "4%"}, "mean coordination number": {"bar": "missed, with an error in a change of 13% (15% among films), against a bar of 10% and 69% for predicting no change", "least_change_taken_as_resolved": "17%"}}}, "density_g_per_cm3": {"mean": 6.434, "standard_error": 0.035, "cells": 6}, "youngs_modulus_gpa": {"mean": 126.969, "standard_error": 3.656, "cells": 6}, "refractive_index": {"mean": 2.153, "standard_error": 0.012, "cells": 4}, "static_dielectric_constant": {"mean": 15.874, "standard_error": 0.992, "cells": 4}, "mean_coordination": {"mean": 5.523, "standard_error": 0.041, "cells": 6}, "mean_bond_length_angstrom": {"mean": 2.054, "standard_error": 0.004, "cells": 6}, "formation_energy_ev_per_atom": {"mean": -1.716, "standard_error": 0.006, "cells": 6}, "reuss_lower_bound_on_youngs_modulus_gpa": 120.262, "neighbours": {"O": {"Sn": {"number": 2.492, "median_distance_angstrom": 2.063}, "Zn": {"number": 0.664, "median_distance_angstrom": 2.02}}, "Sn": {"O": {"number": 5.815, "median_distance_angstrom": 2.063}}, "Zn": {"O": {"number": 4.648, "median_distance_angstrom": 2.02}}}, "notes_on_the_results": {"remarks": ["HSE06's highest filled and lowest empty levels at Γ, which may be a defect's, lie 1.89, 2.34, 2.02, 2.04 eV apart in the cells. It puts the six levels on each side of the gap 1.16 eV further apart, on average, than r²SCAN does.", "No Tauc gap is given, since the fitted line ends below the cells' lowest transitions.", "The cells' own indices are 2.159, 2.126, 2.182, 2.146, and those cells' mean density is 6.458 g/cm³."]}, "run_times": ["r²SCAN response to a field in our DFT code, 4 runs (99 atoms): 29 to 31 s each on one H100."]}